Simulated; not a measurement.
{"property": "XPS core-level shifts at a defect", "host": "zinc-blende GaAs", "formula": "GaAs", "space_group": "F-43m", "defect": "Mg on a site of Ga next to an interstitial Li", "symbol": "Mg_Ga–Li_i(0)", "charge": 0, "series": ["Core-level shifts of Mg in zinc-blende GaAs", "Core-level shifts of Li in zinc-blende GaAs", "Core-level shifts of the host's atoms around a guest on a site of Ga next to an interstitial Li in zinc-blende GaAs"], "method": "Every value is calculated by DFT, and not measured, in the plane-wave PAW program VASP 6.6.1. The cell has 216 sites, on a lattice from r²SCAN in our DFT code, with one mean-value k-point, a cutoff of 410 eV, a finer grid for the density than usual and the PAW files As_GW, Ga_GW, Li_GW and Mg_GW. The start is the lowest state of this charge in an earlier search of many sites, shapes and spins, in r²SCAN and HSE06. Its relaxation is in the meta-GGA r²SCAN, as a closed shell. That state's bonds, charges and core levels are used to choose at most three atoms, within 5.5 Å of the defect. On that structure, r²SCAN, the screened hybrid HSE06 and the GGA PBEsol give each one's binding energy as the difference of two total energies (ΔSCF), without and with a whole core hole. Its electron leaves the cell, the valence electrons relax, and the atoms and the other core electrons are held. The hole has no spin, and there is no spin–orbit coupling. Such an energy holds a constant of the PAW file, so only its shift is given, from a reference in the same supercell. Our own code aligns each cell with the perfect one by its far atoms' core levels, and takes out the potential of a charged defect's images, as Kumagai and Oba's point charges (Phys. Rev. B 89, 195205) in the crystal's calculated static permittivity. Bader charges are from critic2, with the smooth valence density summed in the whole density's basins, so they can differ from all-electron ones. The warm-ups start from neutral atoms' density, which in a charged cell draws a harmless warning from VASP's mixer (BRMIX).", "definitions": "A positive shift is to a higher binding energy. It's that between two peaks of one sample, with one Fermi level, in the limit of few defects. A defect that moves the Fermi level also moves all the peaks together, which isn't counted. A charged defect's own potential is counted, with no screening by free carriers or by a nearby defect of the other sign. The initial-state part is from the Kohn–Sham core level in the ground state, and the screening part is the rest, which is negative where the electrons screen the hole better than at the reference. The final state is the one that an SCF with a closed shell reached, and there are no satellites, widths or intensities. Few atoms lie beside a dilute defect, so a shift doesn't show that its peak could be seen. A small v is a vacancy.", "lab_check": "This method missed its lab check, whose mark was a mean miss of 25%. On 36 shifts of a host's atom with one or two known bonds changed, r²SCAN's mean miss was 0.63 eV, or 56% of the measured shifts' mean size (59% in HSE06 and 52% in PBEsol). Of the 34 that were measured at 0.3 eV or more, it gave 33 the right sign and 1 almost no shift, but it gave the smaller shift of Si–H in silicon the wrong sign. All are lines of O, C, Si, Ge or As, so no metal's line was checked, and none was measured at a lone defect in a bulk crystal. They are of the same bond at a surface, at an interface or in a film, where its strain, screening and charge differ. Our shift was too large in 13 of the 14 where our defect was charged (mostly O–H), and too small in 15 of the 22 where it was neutral. On 6 shifts between two forms of a guest, mostly in heavily doped or implanted samples, r²SCAN's mean miss was 2.55 eV (89%), with every sign right. Most of that miss is from two shifts in SiO₂ between forms of opposite charge, which it made about 2.5 times too large.", "known_error": "In our tests in r²SCAN, a cell about twice as large moved 35 shifts at 16 charged defects by a mean 0.02 eV (1.5% of their mean size) and at most 0.08, and 12 shifts at 6 neutral ones by a mean 0.04 eV (6%) and at most 0.15, at a deep defect in silicon. A cutoff of 600 eV with harder PAW files for the light elements moved 20 shifts by a mean 0.01 eV (0.7%). Like atoms' core levels in the perfect cells differ by up to 0.04 eV, and mostly by under 0.01, so a shift of under 0.1 eV means little. Searching 61 defects again, with three times the random moves, found a lower state at 7 of their 183 stable charges (4%).", "notes": ["With one k-point, atoms that should be alike beside a deep defect in silicon can differ in their places and shifts, and the most shifted of them is the one given. This host's narrow gap probably gives it the same error.", "In our test on one pair of gas molecules, the frozen core of this PAW file for Mg made the Mg 2p shift 13% larger than all-electron ΔSCF's in PySCF.", "This PAW file for As freezes the shallow 3d shell that holds the hole, which can put its shifts off, above all beside O or F. "], "lines": [{"line": "Mg 2p", "atom": "Mg1", "which": "the defect's own Mg", "neighbours_in_r²SCAN": "4 As at 2.52 to 2.60 Å and 1 Li at 2.89 Å", "Bader_charge_in_r²SCAN_e": 1.53, "against": "the line of Mg_Ga(-1) in the same crystal", "shift_eV": {"r²SCAN": 0.36, "HSE06": 0.37, "PBEsol": 0.34}, "agreement_between_methods": "The three methods agree on the sign. They span 0.03 eV, or 8% of their mean size.", "parts_in_r²SCAN_eV": {"initial_state": 0.37, "screening": -0.01}, "alignment_and_images_included_in_r²SCAN_eV": 0.18, "reference_sites_in_r²SCAN": [{"neighbours": "4 As at 2.54 Å", "Bader_charge_e": 1.53}]}, {"line": "Li 1s", "atom": "Li2", "which": "the defect's own Li", "neighbours_in_r²SCAN": "4 As at 2.48 to 2.51 Å, 1 Mg at 2.89 Å and 5 Ga at 2.89 to 2.92 Å", "Bader_charge_in_r²SCAN_e": 0.84, "against": "the line of Li_Ga(-2) in the same crystal", "note": "With the hole in the reference the far atoms feel only part of the charge that they do of a hole in the perfect crystal (70% in PBEsol). So some charge may have fallen towards that hole, or another final state may lie close by, and this shift is less sure.", "shift_eV": {"r²SCAN": 2.7, "HSE06": 2.76, "PBEsol": 2.43}, "agreement_between_methods": "The three methods agree on the sign. They span 0.33 eV, or 13% of their mean size.", "parts_in_r²SCAN_eV": {"initial_state": 2.6, "screening": 0.1}, "alignment_and_images_included_in_r²SCAN_eV": 0.37, "reference_sites_in_r²SCAN": [{"neighbours": "4 As at 2.42 Å", "Bader_charge_e": 0.81}]}, {"line": "As 3d", "atom": "As3", "which": "the As whose bonds the defect changes most, or one of several such, which is on or near a site of its own, 2.5 Å from the nearest part of the defect", "neighbours_in_r²SCAN": "3 Ga at 2.45 to 2.46 Å, 1 Li at 2.48 Å and 1 Mg at 2.60 Å", "Bader_charge_in_r²SCAN_e": -1.08, "against": "the line of As in the perfect crystal", "shift_eV": {"r²SCAN": -0.25, "HSE06": -0.26, "PBEsol": -0.24}, "agreement_between_methods": "The three methods agree on the sign. They span 0.02 eV, or 8% of their mean size.", "parts_in_r²SCAN_eV": {"initial_state": -0.32, "screening": 0.07}, "alignment_and_images_included_in_r²SCAN_eV": 0.0, "reference_sites_in_r²SCAN": [{"neighbours": "4 Ga at 2.45 Å", "Bader_charge_e": -0.67}]}], "structure_in_r²SCAN": {"shape": "One Mg lies on a 4-fold site of Ga, with 4 As at 2.52 to 2.60 Å and 1 Li at 2.89 Å. One Li lies between the sites, with 4 As at 2.48 to 2.51 Å, 1 Mg at 2.89 Å and 5 Ga at 2.89 to 2.92 Å. Those two atoms are 2.89 Å apart.", "largest_force_eV_per_Å": 0.03, "triplet_above_the_closed_shell_at_this_structure_and_k_point_eV": 1.54, "nearest_and_most_shifted_atoms": {"columns": "atom, x, y and z (Å from the defect's middle), Bader charge (e), and initial-state shift (eV; As 3d, Ga 2p, Li 1s and Mg 2p) from its own site in the perfect crystal, or for one of the defect's own atoms from its reference. The initial-state shifts of Ga are rough here, with the d shell frozen, which has moved them by up to 0.6 eV, or more than their size", "rows": ["Mg1 1.446 -0.002 0.003 +1.53 +0.37", "Li2 -1.445 0.003 -0.003 +0.84 +2.60", "As3 -0.095 1.475 -1.475 -1.08 -0.32", "As4 -0.098 -1.476 1.477 -1.07 -0.33", "As5 -2.917 -1.440 -1.440 -0.81 +0.15", "As6 -2.916 1.441 1.440 -0.81 +0.15", "As7 2.837 1.484 1.481 -0.95 -0.56", "As8 2.836 -1.480 -1.483 -0.95 -0.56", "Ga9 -1.491 0.030 -2.896 +0.63 +0.06", "Ga10 -1.491 2.897 -0.030 +0.63 +0.06", "Ga11 -1.492 -2.896 0.030 +0.63 +0.06", "Ga12 -1.493 -0.030 2.896 +0.63 +0.06", "Ga13 -4.360 0.001 0.000 +0.63 +0.15", "Ga14 4.212 0.035 2.847 +0.67 -0.12", "Ga15 4.212 -2.846 -0.035 +0.67 -0.12", "Ga16 4.213 2.848 0.034 +0.67 -0.12", "Ga17 -4.346 -2.866 -2.867 +0.68 +0.15", "Ga18 -4.346 2.868 2.867 +0.68 +0.15"]}, "references": {"Li_Ga(-2)": "One Li lies on a 4-fold site of Ga, with 4 As at 2.42 Å.", "Mg_Ga(-1)": "One Mg lies on a 4-fold site of Ga, with 4 As at 2.54 Å."}, "primitive_cell_Å": ["2.8340 -2.8341 0.0000", "-2.8340 0.0000 -2.8340", "2.8340 2.8341 0.0000"], "supercell_matrix": [[3, 6, 3], [3, 0, 3], [3, 0, -3]], "nearest_image_Å": 17}, "run_times": ["r²SCAN relaxation in VASP, with core levels and a triplet's single point, 3 runs (216 to 217 atoms): 1,041 to 1,471 s each on 16 vCPUs (AMD EPYC, Intel Xeon).", "r²SCAN relaxation of the perfect cell in VASP, with core levels (216 atoms): 655 s on 16 vCPUs (AMD EPYC).", "r²SCAN single point in VASP, and its Bader charges in critic2, 4 runs (216 to 217 atoms): 855 to 1,064 s each on 16 vCPUs (AMD EPYC, Intel Xeon).", "r²SCAN single points without a core hole and with each, in VASP, from a semilocal warm-up, 4 runs (216 to 217 atoms): 1,329 to 1,944 s each on 16 vCPUs (AMD EPYC, Intel Xeon).", "HSE06 single point without a core hole, in VASP, from a semilocal warm-up, 4 runs (216 to 217 atoms): 1,531 to 2,787 s each on 16 vCPUs (AMD EPYC, Intel Xeon).", "HSE06 single point with a core hole, in VASP, from a semilocal warm-up, 6 runs (216 to 217 atoms): 2,165 to 2,365 s each on 16 vCPUs (AMD EPYC, Intel Xeon).", "PBEsol single points without a core hole and with each, in VASP, from a semilocal warm-up, 4 runs (216 to 217 atoms): 564 to 689 s each on 16 vCPUs (AMD EPYC, Intel Xeon).", "PBEsol single point without a core hole, in VASP, from a semilocal warm-up (216 atoms): 140 s on 16 vCPUs (Intel Xeon)."]}